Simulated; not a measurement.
{"formula": "C20H16N2O2", "space_group": "P-1", "property": "band gap", "method": {"name": "HSE06, without phonons or spin–orbit coupling, but for the values that name the coupling", "program": "dft", "known_error": ""}, "notes": ["Coordinates of k are in the reciprocal axes of the conventional cell."], "values": {"band_gap_eV": 2.99, "gap_type": "indirect", "valence_top_at": "zone-boundary point k = (0.5, −0.5, 0)", "conduction_bottom_at": "Γ", "least_direct_gap_eV": 3.2, "least_direct_gap_at": "zone-boundary point k = (0.5, −0.5, 0)", "band_gap_with_spin_orbit_eV": 2.99}, "structure": {"cell": {"a": 4.527, "b": 9.253, "c": 9.782, "alpha": 68, "beta": 77.09, "gamma": 85.23}, "sites": [["C", "2i", 0.0271, 0.2313, 0.2435], ["C", "2i", 0.0671, 0.2518, 0.3732], ["C", "2i", 0.0835, 0.6274, 0.5866], ["C", "2i", 0.1143, 0.8189, 0.995], ["C", "2i", 0.167, 0.6696, 0.8417], ["C", "2i", 0.2291, 0.8319, 0.1169], ["C", "2i", 0.2593, 0.1513, 0.4703], ["C", "2i", 0.2668, 0.5252, 0.6768], ["C", "2i", 0.31, 0.8583, 0.2145], ["C", "2i", 0.3099, 0.5455, 0.8041], ["H", "2i", 0.0552, 0.6151, 0.4844], ["H", "2i", 0.1343, 0.1885, 0.9744], ["H", "2i", 0.1441, 0.1365, 0.215], ["H", "2i", 0.1764, 0.924, 0.8937], ["H", "2i", 0.2665, 0.176, 0.5704], ["H", "2i", 0.3817, 0.4302, 0.6468], ["H", "2i", 0.3729, 0.8877, 0.3004], ["H", "2i", 0.4587, 0.47, 0.8737], ["O", "2i", 0.2382, 0.6853, 0.9636], ["N", "2i", 0.4169, 0.0381, 0.445]], "relaxed_in": "r²SCAN+rVV10", "starting_structure": "a measured one from the Crystallography Open Database"}, "ground_state": {"method": "r²SCAN+rVV10", "program": "dft", "energy_above_hull_meV_per_atom": 360, "band_gap_eV": 2.29, "magnetic_order": "none"}, "notes_on_the_results": {"notes": ["Spin–orbit coupling doesn't change the gap in r²SCAN on this structure, and so is taken not to change HSE06's."]}, "run_times": {"this_property": ["HSE06 single point with band energies (40 atoms, 30 k-points, bands at 6 k-points): 24 s on 16 vCPUs (AMD EPYC).", "r²SCAN single point, 2 runs (40 atoms): 6 s (30 k-points) and 9 s (120 k-points) on 16 vCPUs (AMD EPYC).", "r²SCAN single point with band energies, 2 runs (40 atoms, 30 k-points): 8 s (bands at 30 k-points) and 12 s (bands at 108 k-points) on 16 vCPUs (AMD EPYC).", "r²SCAN+SOC single point with band energies (40 atoms, 30 k-points, with a search for the band edges over many further k-points): 24 s on 16 vCPUs (AMD EPYC).", "Together these used 22 vCPU-minutes.", "Of these, the runs added for a study of the band edges with spin–orbit coupling (methods run: r²SCAN, r²SCAN+SOC) used 16 vCPU-minutes.", "A calculation may also rest on runs that weren't added for it."]}}